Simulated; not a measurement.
{"material": "amorphous SiO₂/largely crystalline HfO₂ with an oxide layer of 75% Al and 25% Ac", "family": "dipole layers between amorphous silica and largely crystalline hafnia", "design": {"dopant": "Ac", "codopant": "Al", "share": 75}, "added_cations_1e14_per_cm2": {"Ac": 1.81, "Al": 5.44}, "method": "Learned potentials made this structure. NEP89 quenched the two films, and PET-MAD relaxed them, and then, with every mass set to 25 u, melted the middle of the stack at 5000 K, held it at 3200 K for 4.5 ps, cooled it to 1400 K in 9 ps and then to 100 K, and relaxed it. r²SCAN at 500 eV (PAW, Γ point, dipole correction) then relaxed it for up to 12 steps, towards 0.12 eV/Å. Atoms tagged 0 stayed where the potentials put them, and those tagged 2 moved as one body. The undoped stacks' and crystalline oxides' values were calculated beforehand in the DFT code, with the same PAW files. A threshold shift is the vacuum step of a blank, which is the same stack with a layer of HfO₂, less this stack's.", "check_against_measurements": "This method missed its check: for six elements, differences between mean shifts were 0.32 V off, where 0.25 was allowed and predicting no change gives 0.44. That supports a large change's direction, and not its size. The other quantities are unchecked. No measured shift was compared for Ac. Measured with Al alone, in other stacks: +40 mV for each 10¹⁴/cm² (Suarez-Segovia et al., IEEE Electron Device Letters), and +0.12 V for 0.56 nm of its oxide (Zheng et al., IEEE Transactions on Electron Devices, 2022).", "limits": "There is no silicon channel, gate metal or fixed charge, and the layer was put at the interface by hand. The potentials have no explicit long-range electrostatics. PET-MAD's energies favour large dipoles more than r²SCAN's do, so it probably exaggerates differences between layers. The slab's free faces can set its gap. The melt's height is fixed by an assumed volume for each oxide, which the added thickness mostly repeats.", "note": "This is one small glass. Its step scatters from glass to glass by 0.6 to 1.2 V, depending on the layer, so only the mean of many is a prediction. A state's shares are as the DFT code divides it among the atoms, and another division would give other shares.", "zero_of_the_shifts": "The blank only adds HfO₂ to HfO₂, which should shift nothing, yet its vacuum step lies 0.26 ± 0.05 V from that of the stack with no layer, for an unknown cause. So the zero of these shifts is unsure by about that much, and those from the blank were mostly more negative than the measured ones. This layer's mean shift is negative from the blank and positive from the stack with no layer, so the calculation doesn't show which way it moves a threshold.", "threshold_shift_of_all_cells_V": {"mean": -0.082, "standard_error": 0.082, "cells": 128, "mean_from_the_stack_with_no_layer": 0.183}, "r2SCAN": {"vacuum_step_hafnia_less_silica_eV": -2.167, "slab_gap_eV": 3.026, "highest_filled_state_shares": {"Si": 0.02, "O": 0.94, "Hf": 0.0, "Ac": 0.01, "Al": 0.03}, "lowest_empty_state_shares": {"Si": 0.0, "O": 0.43, "Hf": 0.57, "Ac": 0.0, "Al": 0.0}, "threshold_shift_V": 0.627, "largest_force_left_eV_per_angstrom": 0.089, "dopants": {"Ac": {"effective_coordination_number": 5.91, "oxygen_bond_angstrom": 2.58, "share_of_its_oxygens_on_Si": 0.83, "share_of_its_oxygens_on_Hf": 0.25}, "Al": {"effective_coordination_number": 4.28, "oxygen_bond_angstrom": 1.803, "share_of_its_oxygens_on_Si": 0.5, "share_of_its_oxygens_on_Hf": 0.39}}, "Si_O_Si_bridges": 39, "oxygens_on_one_Si": 18, "O_O_bonds": 0}, "structure_from_the_learned_potentials": {"cell_angstrom": [10.5, 10.5, 29.0], "elements": "Si O Si O O O O Si Si Si O Si Si O O O O O Si O O O Si Si O O Si O O Si Si O Si O O O O O Si O O Si O O O O O Si Si O O O O Si Si O O O O O O Si Si O O O O Si O Si O O O Hf Hf O Hf Hf O Hf Hf O O O O O O O O O Hf Hf Hf O O O O O O O Hf Hf Hf Hf O O O O Hf O O O Hf O O Hf O O O O O Hf O O O O O Hf O O O O Hf O Hf Hf Hf Hf O O O O O Hf O O O O Ac O Al O Al Ac O O O Al O Al Al Al O O", "tags": "11111001000011011001110101010110000100111000010100101100000111001011101122211121121121111122211112121112121211111212221211212212111211111211122111111111111111111111", "positions_angstrom": [[6.494, 6.483, 9.829], [7.573, 5.939, 10.957], [3.338, 1.02, 13.902], [3.419, 1.594, 12.306], [7.06, 0.714, 9.464], [4.228, 0.771, 6.047], [3.615, 0.023, 8.401], [0.705, 5.416, 9.702], [8.544, 1.323, 6.163], [1.654, 8.799, 6.667], [7.317, 7.693, 6.144], [6.32, 3.353, 6.199], [5.446, 4.86, 13.971], [6.946, 3.237, 10.274], [10.498, 6.438, 8.588], [5.655, 4.313, 12.422], [6.333, 3.718, 14.784], [3.289, 8.769, 6.498], [4.272, 9.977, 7.016], [6.269, 8.064, 10.162], [0.652, 9.751, 11.974], [4.808, 1.251, 14.574], [1.027, 1.058, 5.878], [6.26, 2.141, 9.241], [3.034, 5.487, 8.064], [4.764, 1.894, 9.902], [7.544, 6.204, 6.786], [9.409, 7.747, 11.766], [8.376, 9.32, 8.027], [4.689, 1.164, 11.364], [6.656, 3.138, 11.897], [3.107, 3.1, 7.173], [0.102, 6.146, 7.008], [7.594, 2.522, 5.614], [7.888, 10.376, 5.747], [0.103, 1.929, 11.858], [9.104, 5.886, 6.48], [1.35, 9.315, 8.209], [4.902, 8.54, 16.416], [9.618, 0.171, 10.083], [2.135, 5.764, 10.479], [2.081, 4.222, 7.708], [1.308, 1.248, 7.484], [0.946, 4.78, 6.701], [2.177, 1.953, 5.1], [5.93, 8.895, 15.264], [8.712, 1.345, 7.807], [5.772, 8.772, 11.531], [7.343, 9.203, 6.747], [6.665, 4.953, 6.206], [6.019, 1.668, 12.129], [1.139, 9.95, 5.62], [4.786, 10.044, 11.24], [3.478, 6.278, 9.488], [8.544, 0.18, 8.931], [5.803, 9.532, 7.139], [6.145, 2.661, 7.677], [0.892, 7.412, 6.358], [7.179, 6.339, 8.365], [7.996, 3.054, 12.839], [1.132, 3.969, 9.043], [0.396, 0.514, 11.063], [2.012, 0.276, 8.595], [4.918, 3.121, 5.362], [2.27, 2.103, 14.639], [10.025, 1.533, 5.518], [1.684, 0.776, 10.075], [9.005, 6.207, 11.7], [5.021, 5.747, 9.804], [3.613, 2.255, 5.873], [3.378, 7.81, 9.829], [7.065, 9.022, 12.5], [2.064, 9.597, 22.051], [9.07, 7.926, 23.182], [0.331, 5.489, 21.573], [7.999, 2.565, 16.116], [9.081, 2.643, 21.002], [1.941, 2.416, 16.618], [9.08, 4.5, 22.079], [4.006, 3.941, 18.431], [5.625, 8.102, 19.583], [7.321, 6.681, 23.309], [6.556, 0.701, 17.208], [7.392, 1.133, 20.775], [5.568, 1.534, 22.756], [4.166, 9.8, 17.118], [7.526, 8.852, 19.866], [1.932, 6.324, 13.589], [1.662, 6.756, 17.48], [5.601, 10.141, 19.388], [3.811, 0.198, 22.588], [7.312, 0.198, 22.6], [5.568, 7.934, 23.175], [3.65, 8.617, 19.505], [3.864, 3.609, 20.607], [8.459, 7.931, 14.305], [9.126, 9.721, 18.242], [3.823, 9.12, 23.892], [9.924, 3.065, 14.282], [9.071, 1.53, 22.772], [7.459, 0.234, 18.866], [0.233, 0.21, 18.812], [4.109, 0.671, 18.581], [3.831, 5.492, 21.572], [3.621, 5.808, 19.496], [2.07, 1.534, 22.754], [7.172, 6.297, 19.565], [2.059, 7.027, 21.375], [7.226, 5.755, 17.57], [3.674, 0.989, 20.721], [1.346, 0.612, 17.288], [5.806, 7.621, 17.594], [2.085, 2.592, 20.968], [5.581, 4.506, 22.068], [0.254, 6.14, 19.578], [0.31, 0.196, 22.599], [5.561, 7.026, 21.369], [3.82, 6.679, 23.312], [5.342, 2.306, 19.071], [0.316, 9.116, 23.9], [8.967, 0.199, 13.349], [2.553, 6.081, 15.502], [7.31, 9.119, 23.9], [8.335, 5.267, 15.74], [2.08, 4.504, 22.07], [0.321, 6.675, 23.318], [7.36, 3.621, 20.586], [7.336, 5.49, 21.571], [0.327, 3.564, 20.55], [9.1, 1.741, 18.846], [0.182, 3.385, 17.082], [5.57, 9.599, 22.04], [5.851, 2.072, 15.975], [0.608, 8.826, 19.499], [10.496, 5.484, 17.486], [9.224, 7.859, 19.404], [5.654, 2.636, 21.038], [2.067, 7.929, 23.18], [4.04, 2.188, 16.98], [2.608, 4.406, 16.922], [0.395, 1.026, 20.705], [9.074, 7.023, 21.374], [9.064, 9.593, 22.054], [2.155, 7.39, 19.297], [5.672, 4.534, 17.516], [6.242, 6.217, 14.253], [2.907, 10.006, 13.848], [9.213, 5.522, 13.183], [1.153, 4.064, 12.955], [3.915, 4.839, 14.499], [8.846, 9.043, 12.894], [9.054, 6.972, 17.636], [6.462, 7.928, 13.935], [2.521, 8.3, 12.228], [4.979, 7.844, 12.596], [0.316, 5.958, 15.518], [2.454, 2.374, 18.869], [9.328, 1.822, 13.12], [10.166, 5.258, 10.931], [9.242, 6.423, 14.724], [8.224, 3.728, 14.717], [9.014, 2.911, 17.485], [8.674, 4.465, 18.226], [3.774, 7.51, 15.859]]}, "structure_after_r2SCAN": {"cell_angstrom": [10.5, 10.5, 29.0], "elements": "Si O Si O O O O Si Si Si O Si Si O O O O O Si O O O Si Si O O Si O O Si Si O Si O O O O O Si O O Si O O O O O Si Si O O O O Si Si O O O O O O Si Si O O O O Si O Si O O O Hf Hf O Hf Hf O Hf Hf O O O O O O O O O Hf Hf Hf O O O O O O O Hf Hf Hf Hf O O O O Hf O O O Hf O O Hf O O O O O Hf O O O O O Hf O O O O Hf O Hf Hf Hf Hf O O O O O Hf O O O O Ac O Al O Al Ac O O O Al O Al Al Al O O", "tags": "11111001000011011001110101010110000100111000010100101100000111001011101122211121121121111122211112121112121211111212221211212212111211111211122111111111111111111111", "positions_angstrom": [[6.466, 6.499, 9.798], [7.536, 5.953, 10.907], [3.372, 0.971, 13.835], [3.419, 1.63, 12.245], [7.052, 0.692, 9.453], [4.228, 0.771, 6.047], [3.615, 0.023, 8.401], [0.678, 5.412, 9.708], [8.544, 1.323, 6.163], [1.654, 8.799, 6.667], [7.317, 7.693, 6.144], [6.32, 3.353, 6.199], [5.416, 4.834, 13.846], [7.004, 3.199, 10.238], [10.498, 6.438, 8.588], [5.712, 4.295, 12.306], [6.372, 3.75, 14.634], [3.289, 8.769, 6.498], [4.272, 9.977, 7.016], [6.258, 8.093, 10.055], [0.711, 9.652, 11.89], [4.777, 1.388, 14.518], [1.027, 1.058, 5.878], [6.275, 2.13, 9.218], [3.034, 5.487, 8.064], [4.764, 1.927, 9.86], [7.544, 6.204, 6.786], [9.418, 7.636, 11.869], [8.376, 9.32, 8.027], [4.682, 1.158, 11.295], [6.703, 3.075, 11.852], [3.107, 3.1, 7.173], [0.102, 6.146, 7.008], [7.594, 2.522, 5.614], [7.888, 10.376, 5.747], [0.131, 1.831, 11.812], [9.104, 5.886, 6.48], [1.35, 9.315, 8.209], [4.667, 8.413, 16.144], [9.617, 0.115, 10.075], [2.131, 5.742, 10.465], [2.081, 4.222, 7.708], [1.308, 1.248, 7.484], [0.946, 4.78, 6.701], [2.177, 1.953, 5.1], [5.765, 8.857, 15.106], [8.712, 1.345, 7.807], [5.766, 8.795, 11.424], [7.343, 9.203, 6.747], [6.665, 4.953, 6.206], [6.008, 1.632, 12.073], [1.139, 9.95, 5.62], [4.748, 10.045, 11.167], [3.464, 6.285, 9.463], [8.544, 0.18, 8.931], [5.803, 9.532, 7.139], [6.145, 2.661, 7.677], [0.892, 7.412, 6.358], [7.179, 6.339, 8.365], [8.036, 2.903, 12.78], [1.131, 3.965, 9.049], [0.415, 0.426, 11.027], [2.012, 0.276, 8.595], [4.918, 3.121, 5.362], [2.181, 1.95, 14.498], [10.025, 1.533, 5.518], [1.696, 0.787, 10.064], [8.946, 6.116, 11.699], [4.999, 5.757, 9.799], [3.613, 2.255, 5.873], [3.345, 7.815, 9.784], [7.052, 9.077, 12.388], [1.755, 9.493, 21.835], [8.761, 7.821, 22.965], [0.022, 5.385, 21.357], [7.941, 2.504, 15.9], [8.775, 2.537, 20.786], [1.698, 2.347, 16.417], [8.771, 4.395, 21.862], [3.726, 3.778, 18.256], [5.32, 7.944, 19.32], [7.012, 6.576, 23.093], [6.389, 0.769, 17.039], [7.088, 1.006, 20.557], [5.259, 1.429, 22.539], [3.927, 9.639, 16.88], [7.22, 8.684, 19.623], [1.771, 6.025, 13.432], [1.487, 6.529, 17.332], [5.322, 9.995, 19.1], [3.502, 0.094, 22.372], [7.003, 0.093, 22.384], [5.259, 7.83, 22.958], [3.352, 8.536, 19.262], [3.578, 3.5, 20.45], [8.281, 7.913, 14.251], [8.881, 9.626, 18.06], [3.514, 9.016, 23.675], [10.041, 3.045, 14.193], [8.762, 1.425, 22.555], [7.178, 0.116, 18.654], [-0.01, 0.109, 18.634], [3.758, 0.469, 18.329], [3.522, 5.388, 21.355], [3.395, 5.718, 19.298], [1.761, 1.429, 22.537], [6.734, 6.089, 19.333], [1.75, 6.922, 21.158], [6.942, 5.605, 17.35], [3.309, 0.846, 20.483], [1.39, 0.507, 17.343], [5.488, 7.433, 17.339], [1.788, 2.511, 20.753], [5.272, 4.402, 21.852], [-0.047, 6.067, 19.37], [0.001, 0.091, 22.382], [5.252, 6.921, 21.153], [3.511, 6.574, 23.096], [4.996, 2.169, 18.912], [0.007, 9.011, 23.684], [9.091, 0.119, 13.366], [2.353, 5.934, 15.326], [7.001, 9.014, 23.684], [8.356, 5.185, 15.698], [1.771, 4.399, 21.854], [0.012, 6.57, 23.102], [7.054, 3.502, 20.392], [7.027, 5.386, 21.355], [0.012, 3.46, 20.38], [8.86, 1.64, 18.673], [-0.023, 3.357, 16.999], [5.261, 9.494, 21.823], [5.731, 2.277, 15.952], [0.367, 8.737, 19.298], [10.168, 5.443, 17.244], [8.974, 7.802, 19.215], [5.358, 2.525, 20.839], [1.758, 7.825, 22.964], [3.738, 2.031, 16.859], [2.482, 4.247, 16.608], [0.105, 0.906, 20.496], [8.764, 6.918, 21.157], [8.755, 9.489, 21.838], [1.887, 7.269, 19.096], [5.47, 4.21, 17.206], [6.114, 6.216, 14.269], [3.028, 9.948, 13.745], [8.857, 5.397, 13.166], [1.603, 3.746, 12.63], [3.857, 4.709, 14.265], [8.791, 9.006, 12.872], [8.696, 6.902, 17.505], [6.395, 7.904, 13.816], [2.511, 8.15, 12.203], [5.032, 7.783, 12.456], [0.143, 6.147, 15.392], [2.097, 2.538, 18.692], [9.426, 1.754, 13.12], [10.14, 5.216, 10.934], [9.08, 6.41, 14.594], [8.294, 3.711, 14.508], [8.816, 2.838, 17.344], [8.369, 4.355, 18.093], [3.541, 7.422, 15.514]]}, "run_times": ["melt and quench of 2 cells with the learned potential PET-MAD, 64 runs (164 atoms): 2,962 to 7,570 s each on 4 vCPUs (AMD EPYC).", "r²SCAN relaxation, 128 runs (164 atoms): 256 to 1,338 s each on 16 vCPUs (AMD EPYC, Intel Xeon).", "HSE06 single point, 4 runs (164 atoms): 573 to 1,251 s each on 16 vCPUs (AMD EPYC, Intel Xeon)."]}